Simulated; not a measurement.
{"formula": "KGeICl2", "space_group": "P2_1/m", "property": "refractive index and optical absorption", "method": {"name": "r²SCAN+rVV10 by independent particles, moved to HSE06's gap, without excitons, local fields, phonons or spin–orbit coupling", "program": "dft", "known_error": "In our tests on 54 crystals with direct gaps over 1.2 eV, it missed the refractive index measured below the gap by 3% on average, while Abbe numbers were about a quarter too high, and absorption near the edge was often only half the measured."}, "notes": ["If p, d or f levels of I form a band edge, spin–orbit coupling mixes them, which can brighten a weak or forbidden transition, though not one that parity forbids, and can shrink the spread between polarisations.", "The onsets share the error of HSE06's gap. In our tests on 31 oxides and halides of Zn, Cd, Ga, In, Ge, Sn or Sb, HSE06's gap was nearly always narrower than the measured one, by 0.55 eV on average.", "If this is a halide perovskite, its gap with the coupling is far too narrow: in our tests by 0.5 eV with germanium, and in static cubic cells by 1.1 to 2.1 with tin and 1.5 with lead.", "Coordinates of k are in the reciprocal axes of the conventional cell.", "The remaining notes are on the crystal's structure and ground state.", "The gap of a halide in r²SCAN+rVV10 is typically 25 to 35% too narrow, by our tests."], "caution": "Some of these results are doubtful; see the notes after them.", "structure": {"cell": {"a": 6.094, "b": 6.833, "c": 7.68, "beta": 102.69}, "sites": [["K", "2e", 0.1847, 0.25, 0.3121], ["Ge", "2e", 0.3708, 0.25, 0.8696], ["I", "2e", 0.8243, 0.25, 0.8699], ["Cl", "4f", 0.293, -0.0013, 0.6645]], "relaxed_in": "r²SCAN+rVV10", "starting_structure": "a calculated one, made by putting other elements into a structure from the Materials Project or the Crystallography Open Database and relaxing it with the learned potential PET-OMat"}, "values": {"refractive_index_at_long_wavelengths": 2.06, "electronic_permittivity": 4.31, "refractive_index_at_589_nm": 2.22, "refractive_index_at_589_nm_by_polarisation": {"perpendicular to the ab plane": 1.9, "along b": 1.98, "along a": 2.77}, "birefringence_at_long_wavelengths": 0.558, "birefringence_at_589_nm": 0.868, "abbe_number": 7.1, "onset_of_direct_absorption_at_1_per_μm_eV": 3.03, "onset_above_band_gap_eV": 0.21, "onset_of_direct_absorption_at_10_per_μm_eV": 3.13, "direct_absorption_at_589_nm_per_μm": 0, "efficiency_of_an_ideal_solar_cell_0.5_μm_thick_by_direct_absorption_percent": 4.8}, "ground_state": {"method": "r²SCAN+rVV10", "program": "dft", "energy_above_hull_meV_per_atom": 15, "magnetic_order": "none"}, "notes_on_the_results": {"notes": ["Every transition is moved up by 0.43 eV, which makes the least direct gap 2.85 eV, as in HSE06. The band gap in HSE06 is 2.81 eV, and without phonons nothing is absorbed between the two.", "The transition across r²SCAN+rVV10's least direct gap, at the zone-boundary point k = (0.5, 0, −0.5), is forbidden or nearly so: its Kane energy 2|p|²/m is under 0.01 eV. The first transition at that point whose mean Kane energy is 1 eV or more lies 0.32 eV higher.", "Some polarisation reaches 1 per μm at 2.87 eV, and at 3.98 eV all of them do, a spread of 1.11 eV. The first polarisation lies at 6° from a and the last perpendicular to the ab plane, 85° apart.", "Up to 10 eV, the mean ε₂, smoothed by 0.1 eV, has 5 peaks, of which the lowest in energy and the most prominent are 8.5 at 3.3 eV, 4.0 at 6.5 eV, 5.6 at 8.5 eV and 4.0 at 9.5 eV.", "The mean indices, the absorption, its onsets and the efficiency are from n and k averaged over the three principal polarisations, whose permittivities are the eigenvalues of the complex tensor. The electronic permittivity is the mean of those eigenvalues in the static limit, and so needn't be the mean index squared.", "Sunlight (AM1.5G) offers 3.0 mA/cm² above the band gap of 2.81 eV, of which a film 500 nm thick on a mirror, with no reflection at its front, absorbs 2.1. With only the radiative loss of a perfect absorber with that gap, a film's efficiency would be 4.8%.", "Spin–orbit coupling, which is left out, narrows the least direct gap by 0.10 eV, and may move the onsets by as much."]}, "run_times": {"this_property": ["HSE06 single point with band energies (10 atoms, 36 k-points, bands at 5 k-points): 17 s on 16 vCPUs (Intel Xeon).", "r²SCAN+rVV10 single point with independent-particle optics (10 atoms, 60 k-points, 109 bands, k·p interpolation between the k-points): 74 s on 4 vCPUs (Intel Xeon).", "r²SCAN+rVV10 single point with independent-particle optics (10 atoms, 60 k-points, 1 k-point for the optics, 20 empty bands): 31 s on 4 vCPUs (Intel Xeon).", "Together these used 12 vCPU-minutes."]}}